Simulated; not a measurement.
{"series": "Wet etching by HCl, with 3 further water molecules: SiF₃ bound to N", "what_changes": "the group that leaves", "about": "These values are gathered from the members' own records, and the series may have further members that aren't given here. A pair of members is compared in the methods that have both. The methods disagree on it if two put it in opposite orders, each by more than any stated margin, and it's otherwise too close to tell if one is within that margin. Signs are counted likewise. A percentage is null where the mean size is within the margin. Agreement between methods doesn't show that they're right.", "quantities": [{"quantity": "the free-energy barrier at 25 °C, in kJ/mol, as the largest rise from the separate reactants, their complex or an intermediate", "methods_and_checks": ["Each cluster is a free molecule, whose name gives the bond that breaks after a dash, or as atoms 1 and 2 of its SMILES, and one step's rate isn't a film's etch rate. The functionals' values are def2-TZVPD single points by PySCF 2.15.1, in SMD water unless another continuum is named, on B3LYP-D4's structures, which a learned potential proposed, and with B3LYP-D4's vibrations. Any CCSD(T) is Psi4 1.11's DLPNO, with MP2's correction to the basis limit and ωB97M-V's solvation. The separate reactants are the cluster alone, and the etchant with its waters, each at 1 mol/L but for water, which is pure. Every method's barrier is along the path whose top is the lowest found by ωB97M-V, though it may start from a minimum beside that path, and every method's highest free energy is on that same path, which needn't be the lowest by the other methods. These calculations missed their check against measurements. ωB97M-V's barriers are 13 kJ/mol (17%) off on average for molecules in water, and order 49 of 53 clearly different pairs rightly, but its differences are about as far off as the measured ones are large. Against films' etch rates it's 27 kJ/mol (30%) off for Si, Ge and their compounds, and 44 (54%) too low for metals' oxides. It orders only 24 of 35 clear pairs of films rightly, and wrongly makes nitride faster than silica in dilute HF, and Ge slower than Si in H₂O₂.", "The etchant's parts start together, and the cost of bringing them together from a dilute bath is left out."], "members": [{"member": "SiF₃–NHSiH₃", "note": "Associative. Its zero leaves out the coming together of Cl⁻ and H₃O⁺ from a dilute bath, whose free energy is +22 kJ/mol by ωB97M-V at 1 mol/L, from three waters round each.", "ωB97M-V": 63.8, "PBE0-D3(BJ)": 63.8, "r²SCAN-D4": 65.6, "CCSD(T)": 61.6, "ωB97M-V in C-PCM": 72.1}, {"member": "SiF₃–N(SiH₃)₂", "note": "Associative. Its zero leaves out the coming together of Cl⁻ and H₃O⁺ from a dilute bath, whose free energy is +22 kJ/mol by ωB97M-V at 1 mol/L, from three waters round each.", "ωB97M-V": 53.8, "PBE0-D3(BJ)": 57.7, "r²SCAN-D4": 51.9, "LC-ωPBE-D3(BJ)": 48.9, "CCSD(T)": 62.3, "ωB97M-V in C-PCM": 65.4}]}, {"quantity": "the path's highest free energy above the separate reactants at 25 °C, in kJ/mol", "methods_and_checks": ["Each cluster is a free molecule, whose name gives the bond that breaks after a dash, or as atoms 1 and 2 of its SMILES, and one step's rate isn't a film's etch rate. The functionals' values are def2-TZVPD single points by PySCF 2.15.1, in SMD water unless another continuum is named, on B3LYP-D4's structures, which a learned potential proposed, and with B3LYP-D4's vibrations. Any CCSD(T) is Psi4 1.11's DLPNO, with MP2's correction to the basis limit and ωB97M-V's solvation. The separate reactants are the cluster alone, and the etchant with its waters, each at 1 mol/L but for water, which is pure. Every method's barrier is along the path whose top is the lowest found by ωB97M-V, though it may start from a minimum beside that path, and every method's highest free energy is on that same path, which needn't be the lowest by the other methods. These calculations missed their check against measurements. ωB97M-V's barriers are 13 kJ/mol (17%) off on average for molecules in water, and order 49 of 53 clearly different pairs rightly, but its differences are about as far off as the measured ones are large. Against films' etch rates it's 27 kJ/mol (30%) off for Si, Ge and their compounds, and 44 (54%) too low for metals' oxides. It orders only 24 of 35 clear pairs of films rightly, and wrongly makes nitride faster than silica in dilute HF, and Ge slower than Si in H₂O₂.", "The etchant's parts start together, and the cost of bringing them together from a dilute bath is left out."], "members": [{"member": "SiF₃–NHSiH₃", "ωB97M-V": 39.8, "PBE0-D3(BJ)": 49.2, "r²SCAN-D4": 42.5, "CCSD(T)": 47.1, "ωB97M-V in C-PCM": 47.4}, {"member": "SiF₃–N(SiH₃)₂", "ωB97M-V": 53.8, "PBE0-D3(BJ)": 57.7, "r²SCAN-D4": 51.9, "LC-ωPBE-D3(BJ)": 48.9, "CCSD(T)": 62.3, "ωB97M-V in C-PCM": 65.4}]}, {"quantity": "the free energy of the whole reaction with the neutral reagent, between separate molecules with no explicit water at 25 °C, in kJ/mol", "methods_and_checks": ["Each cluster is a free molecule, whose name gives the bond that breaks after a dash, or as atoms 1 and 2 of its SMILES, and one step's rate isn't a film's etch rate. The functionals' values are def2-TZVPD single points by PySCF 2.15.1, in SMD water unless another continuum is named, on B3LYP-D4's structures, which a learned potential proposed, and with B3LYP-D4's vibrations. Any CCSD(T) is Psi4 1.11's DLPNO, with MP2's correction to the basis limit and ωB97M-V's solvation. The separate reactants are the cluster alone, and the etchant with its waters, each at 1 mol/L but for water, which is pure.", "Against eight measured equilibria, ωB97M-V's net reactions are 28 kJ/mol (109%) too favourable for the four in which HF replaces a borate's OH, and 6 (47%) off on average for the rest."], "members": [{"member": "SiF₃–NHSiH₃", "ωB97M-V": 1.3, "PBE0-D3(BJ)": -0.5, "r²SCAN-D4": -2.5, "LC-ωPBE-D3(BJ)": 4.1, "CCSD(T)": 1.8, "ωB97M-V in C-PCM": 1.1}, {"member": "SiF₃–N(SiH₃)₂", "ωB97M-V": -6.5, "PBE0-D3(BJ)": -8.5, "r²SCAN-D4": -10.4, "LC-ωPBE-D3(BJ)": -3.0, "CCSD(T)": -6.7, "ωB97M-V in C-PCM": -5.1}], "agreement": {"margin": 4.0, "all methods": {"on_each_member's_sign": {"agree": 0, "disagree": 0, "too_close_to_tell": 2}, "on_each_pair's_order": {"agree": 1, "disagree": 0}}, "PBE0-D3(BJ) against ωB97M-V": {"on_each_member's_sign": {"agree": 1, "disagree": 0, "too_close_to_tell": 1}, "on_each_pair's_order": {"agree": 1, "disagree": 0}, "mean_difference": -1.9, "mean_absolute_difference_as_percent_of_the_mean_size": null, "mean_absolute_difference_in_changes_between_members_as_percent_of_their_mean_size": 2.6}, "r²SCAN-D4 against ωB97M-V": {"on_each_member's_sign": {"agree": 1, "disagree": 0, "too_close_to_tell": 1}, "on_each_pair's_order": {"agree": 1, "disagree": 0}, "mean_difference": -3.85, "mean_absolute_difference_as_percent_of_the_mean_size": null, "mean_absolute_difference_in_changes_between_members_as_percent_of_their_mean_size": 1.3}, "LC-ωPBE-D3(BJ) against ωB97M-V": {"on_each_member's_sign": {"agree": 0, "disagree": 0, "too_close_to_tell": 2}, "on_each_pair's_order": {"agree": 1, "disagree": 0}, "mean_difference": 3.15, "mean_absolute_difference_as_percent_of_the_mean_size": null, "mean_absolute_difference_in_changes_between_members_as_percent_of_their_mean_size": 9.0}, "CCSD(T) against ωB97M-V": {"on_each_member's_sign": {"agree": 1, "disagree": 0, "too_close_to_tell": 1}, "on_each_pair's_order": {"agree": 1, "disagree": 0}, "mean_difference": 0.15, "mean_absolute_difference_as_percent_of_the_mean_size": null, "mean_absolute_difference_in_changes_between_members_as_percent_of_their_mean_size": 9.0}, "ωB97M-V in C-PCM against ωB97M-V": {"on_each_member's_sign": {"agree": 1, "disagree": 0, "too_close_to_tell": 1}, "on_each_pair's_order": {"agree": 1, "disagree": 0}, "mean_difference": 0.6, "mean_absolute_difference_as_percent_of_the_mean_size": null, "mean_absolute_difference_in_changes_between_members_as_percent_of_their_mean_size": 20.5}}}]}